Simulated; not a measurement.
{"formula": "Mg2SiO4", "space_group": "Fd-3m", "property": "point defect", "of": {"defect": "P on Si's site"}, "method": {"name": "r²SCAN supercell at one k-point, searched from several starting structures in PBEsol, corrected for its size, and set against HSE06's band edges", "program": "VASP 6.6.1, with our DFT code for the band edges and the permittivity, and pydefect 0.10.1 for the correction", "known_error": "Twenty donors' levels were 0.15 eV from measured ones on average, but the seven deeper than 0.1 eV were 0.4 off and the worst 1.4; formation energies were 0.5 eV off for Schottky and Frenkel pairs, nearly all in halides, and a like calculation of neutral oxygen vacancies was 0.8 eV off."}, "notes": ["Charges from +1 to −1 were calculated, in a supercell of 84 atoms whose images lie 9.9 Å apart. There, at one mean-value k-point, away from Γ, VASP relaxed eleven defect structures with PBEsol, and then, with r²SCAN, the best at each charge that the defect held. A relaxation stops, often at its first step in the second functional, once it is predicted to gain under 4 meV more in the first or 8 meV in the second, and that gain is counted. One that runs out of steps may have up to 50 meV left. The size correction (after Kumagai and Oba) uses a static permittivity of 7.5.", "The remaining notes are on the crystal's structure and ground state.", "A real form can lie above another if it is made at high pressure or temperature. DFT can also misrank two forms, as r²SCAN puts rutile above anatase, and hcp Co above bcc.", "The gap in r²SCAN is typically 20 to 30% too narrow, by our tests."], "caution": "Some of these results are doubtful; see the notes after them.", "values": {"host_band_gap_eV": 6.98, "stable_charges": null, "transition_levels": [{"charges": "+1/0", "above_valence_band_eV": null, "below_conduction_band_eV": null}, {"charges": "0/-1", "above_valence_band_eV": null, "below_conduction_band_eV": null}], "formation_energy_with_fermi_level_at_valence_band_top_eV": {"+1": -3.13, "0": null, "-1": 9.33}, "formation_energy_with_fermi_level_in_mid_gap_eV": 0.36, "growth_for_these_energies": {"favours_the_defect": "most", "chemical_potentials_from_elements_at_0_K_eV": {"P": 0.0, "Si": -1.7}, "in_equilibrium_with": ["the phases into which the crystal would decompose, in its place", "elemental P", "solid Mg₁₄Si₅O₂₄", "solid MgSiO₃ from the Materials Project", "solid Mg₃(PO₄)₂ from the Materials Project"]}, "unpaired_electrons": {"+1": 0, "0": 1, "-1": 0}}, "structure": {"origin_choice": 2, "cell": {"a": 8.061}, "sites": [["Mg", "16c", 0, 0, 0], ["Si", "8b", 0.375, 0.375, 0.375], ["O", "32e", 0.2558, 0.2558, 0.2558]], "relaxed_in": "r²SCAN", "starting_structure": "a calculated one from the Materials Project"}, "ground_state": {"method": "r²SCAN", "program": "our DFT code", "energy_above_hull_meV_per_atom": 55, "magnetic_order": "none"}, "notes_on_the_results": {"notes": ["Aligned by the mean electrostatic potential, HSE06's valence-band top lies 0.89 eV below r²SCAN's, and its conduction-band bottom 0.13 eV above r²SCAN's, whose gap is 5.95 eV with the supercell's settings. Unless it is said below, a deep level stays put while those edges move, so its depth changes by that edge's shift.", "The charges' crossing (+1/−1) lies 6.23 eV above the valence-band top.", "At a charge of +1, it has 4 O at 1.57 Å, where Si had 4 O at 1.66 Å. At a charge of −1, it has 3 O at 1.61 Å, where Si had 4 O at 1.66 Å (of which 1 O is now 3.00 Å away), and lies 1.0 Å off the site. At a charge of 0 the defect has the localised electron. 34% of its orbital is on one P, with 52% in all on three O nearby. The P's 4 bonds to O, of 1.57 Å, lengthen by between 0.06 and 0.17 Å.", "Lower forms of this crystal don't count as competing phases. So where a listed phase is only such a form with defects in it, as judged by its atoms' distances to their neighbours, its energy is raised by this crystal's height above that form. These energies put the crystal 27 meV per atom above its competing phases of other formulas, which is within the functional's error, so it is taken as level with them, which narrows the chemical potentials' range or fixes them.", "The following capture's numbers are only for information, and aren't settled, since the energy of one of its two charges isn't. At a charge of 0 the defect can capture a hole from the valence-band top, which frees 5.77 eV. The atoms then move, by 2.1 amu^½ Å in mass-weighted distance, and give 2.94 eV to phonons, so the emission peaks at 2.84 eV. Of that relaxation, 0.45 eV is the correction for the cell's size, mostly for the ions' polarisation beyond it. The motion and its forces are only those within the cell. By the forces that set off that motion, the phonons' mean energy is 76 meV, and so the Huang–Rhys factor is 38. That makes the band 1.12 eV wide at half its height in the cold, and 1.18 eV at 300 K. The two states' parabolas cross 0.68 eV up, which is the classical barrier to capture without light. Any error in HSE06's gap passes into these energies.", "At a charge of 0 the electron is loosely trapped. In our tests such ones came out up to 1.1 eV deeper than in HSE06, so that charge's energy and levels aren't settled.", "These numbers aren't settled, and are only for information. The charges that came out stable are +1, 0 and −1. With the Fermi level at the valence-band top, the formation energy came out at 2.64 eV at a charge of 0. A localised carrier's energy is from an orbital of the distorted cell without it, and moves with its band edge from r²SCAN to HSE06. Counted from the valence-band top, the runs put the level (+1/0) at 5.78 eV and the level (0/−1) at 6.69 eV.", "O₂ is taken as no richer than at 1000 K and 1 bar, and all else is at 0 K. With the Fermi level less than 3.13 eV above the valence-band top its energy is below zero, so it would form until it had pushed the Fermi level back.", "Only the nearest neighbours are listed, so longer bonds may be left out. HSE06 often makes so wide a gap too narrow, by a few tenths of an eV or, in the widest, by over 2 eV, so levels may lie further from one edge or both than is given, and one just inside the true gap may be missed. The edges' error also passes into the formation energies of charged states, and of those with a shallow or localised carrier.", "The remaining notes are on the crystal's structure and ground state.", "The crystal lies 55 meV per atom above another structure of this formula, a measured one (COD 9014297) in space group Pnma."]}, "run_times": {"this_property": ["Our DFT code, r²SCAN single point (14 atoms, 4×4×4 k-mesh): 2 s on 4 vCPUs (AMD EPYC 9R45).", "Our DFT code, HSE06 single point with band energies (14 atoms, 4×4×4 k-mesh, bands at 1 k-point): 18 s on 16 vCPUs (AMD EPYC).", "Our DFT code, r²SCAN single point with band energies (14 atoms, 5×5×5 k-mesh, bands at 4 k-points): 6 s on 4 vCPUs (AMD EPYC).", "Our DFT code, r²SCAN DFPT Γ-point phonons, permittivity and Born charges with their ground state (14 atoms, 4×4×4 k-mesh, further k-points of its own for the field's response): 22 s on 4 vCPUs (AMD EPYC 9R45).", "pydefect, finite-size charge corrections, 15 runs: 2 to 3 s each on 4 vCPUs (AMD EPYC), summing to 34 s.", "Its runs, timed or not, include those on the perfect crystal, and any on an element, but not those behind its hull of competing phases."]}}